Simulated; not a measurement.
{"formula": "Y2AgZn16", "space_group": "R3m", "property": "orbital make-up of the electronic states", "method": {"name": "r²SCAN, with Löwdin's projections of the states", "program": "our DFT code", "known_error": "In our tests on 61 crystals, our DFT code and VASP agreed within 0.05 eV on a centre and 1 point on a share nine times in ten, but another choice of orbitals often changes a share by 10 to 60% of itself, and typically moves a centre by 0.1 eV, or by 0.3 for an early metal's d and 0.7 for a metal's p."}, "notes": ["Our DFT code projects the states on free atoms' orbitals, made orthogonal by Löwdin's method, and our own script averages over energy, so counts and shares are approximate.", "A shell's centre is the mean energy of the middle 80% of its filled states, over all its element's atoms, and its marks are the means around their 10% and 90% points. Its count includes its share of the bonds, so a formally empty shell has one too.", "In our tests against measurement (in arXiv:1505.05245 and arXiv:2007.11150), r²SCAN put the d states of Zn and Cd 1.6 to 3.2 eV too high.", "Energies are from the Fermi level, and states are counted down to −12 eV, or −17 for Y 4d and Zn 3d. A shell may have gaps between its marks, so its centre is a mean and needn't be a level. Weight in a distant band can pull a mark far out, and the centre too.", "Densities of states are of both spins, and are converged to about 5%, except beside narrow peaks and in dips. Those at the Fermi level are averaged over about 0.1 eV, so beside a steep edge they take in its tail.", "The d shell of Y is wide enough to take in part of the neighbours' states, so its weight in the filled states and at the Fermi level can be too high."], "caution": "Some of these results are doubtful; see the notes after them.", "values": {"filled_shells": {"Y 4d": {"electrons_per_atom": 3.0, "centre_eV": -2.09, "lower_mark_eV": -6.7, "upper_mark_eV": -0.3}, "Ag 4d": {"electrons_per_atom": 9.8, "centre_eV": -5.36, "lower_mark_eV": -6.8, "upper_mark_eV": -4.3}, "Zn 3d": {"electrons_per_atom": 10.0, "centre_eV": -7.75, "lower_mark_eV": -8.5, "upper_mark_eV": -7.2}}, "states_at_the_fermi_level_per_eV_per_atom": 0.27, "mean_states_per_eV_per_atom_in_ranges_from_the_fermi_level": {"−1.5 to 0 eV": 0.34, "−0.3 to 0 eV": 0.31, "0 to 0.3 eV": 0.24, "0 to 1.5 eV": 0.21}, "shares_at_the_fermi_level_percent": {"Y 4d": 35, "Zn 3d": 2, "Ag 4d": 1, "the rest": 63}, "states_at_the_fermi_level_per_eV_per_atom_of_its_element": {"Y 4d": 0.88, "Ag 4d": 0.034, "Zn 3d": 0.006}}, "structure": {"cell": {"a": 8.887, "c": 13.017}, "sites": [["Y", "3a", 0, 0, 0], ["Y", "3a", 0, 0, 0.3235], ["Ag", "3a", 0, 0, 0.5638], ["Zn", "3a", 0, 0, 0.7679], ["Zn", "9b", 0.1625, 0.8375, 0.1486], ["Zn", "9b", 0.1677, 0.8323, 0.4952], ["Zn", "9b", 0.1711, 0.8289, 0.8419], ["Zn", "18c", 0.0376, 0.3707, 0.3284]], "relaxed_in": "r²SCAN", "starting_structure": "a calculated one from the Alexandria database"}, "ground_state": {"method": "r²SCAN", "program": "our DFT code", "energy_above_hull_meV_per_atom": 0, "magnetic_order": "none"}, "notes_on_the_results": {"notes": ["Within 1.5 eV of the Fermi level the density of states, per eV and atom and averaged over about 0.1 eV, is highest (0.39) at −1.10 eV. Within 1.5 eV of the Fermi level it is lowest (0.16) at +0.90 eV.", "The rest of the states lies in shells that aren't named, such as most elements' outer s, or in no orbital, as between the atoms. At the Fermi level it is so large that the named shells are a poor description. Most metals' empty p shells aren't projected on, so their neighbours' counts and shares take in part of that weight."]}, "run_times": {"this_property": ["Our DFT code, r²SCAN single point with density of states (19 atoms, 6×6×6 k-mesh, 10×10×10 k-mesh for the density of states): 80 s on 16 vCPUs (AMD EPYC)."]}}